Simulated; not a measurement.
{"formula": "C18H24I2", "space_group": "P-1", "property": "effective masses", "method": {"name": "r²SCAN+rVV10 without spin–orbit coupling or phonons, as the bare bands' conductivity masses, averaged over each edge's carriers at 300 K", "program": "The DFT code and BoltzTraP2 26.3.1"}, "notes": ["A carrier's mass is the harmonic mean over directions.", "The distance to the next band is the least at one k-point, among the states within 0.1 eV of the edge.", "Spin–orbit coupling on its heavy atoms can change the masses markedly.", "Coordinates of k are in the reciprocal axes of the conventional cell.", "The remaining notes are on the crystal's structure and ground state.", "In a crystal of molecules, the gap in r²SCAN+rVV10 was typically 35 to 45% narrower than by G₀W₀ in our tests.", "With spin–orbit coupling a gap in r²SCAN+rVV10 is usually too narrow, so it needn't be nearer the real one than the gap without."], "caution": "Some of these results are doubtful; see the notes after them.", "values": {"electron_mass_mₑ": 2.8, "electron_masses_by_direction_mₑ": {"at 2° from [1−10]": 1.2, "at 7° from [11−1]": 7.4, "at 7° from [111]": 11}, "electron_density_of_states_mass_mₑ": 3.9, "effective_density_of_conduction_states_at_300_K_per_cm3": 1.9e+20, "conduction_bottom_at": "zone-boundary point k = (0, 0, 0.5)", "distance_to_the_next_conduction_band_eV": 0.55, "hole_mass_mₑ": 4.5, "hole_masses_by_direction_mₑ": {"at 6° from [1−10]": 2.2, "at 10° from the normal to the ab plane": 5.5, "at 8° from [110]": 37}, "hole_density_of_states_mass_mₑ": 5.9, "effective_density_of_valence_states_at_300_K_per_cm3": 3.6e+20, "valence_top_at": "zone-boundary point k = (0.5, 0, 0)", "distance_to_the_next_valence_band_eV": 0.24}, "structure": {"cell": {"a": 6.82, "b": 6.919, "c": 8.881, "alpha": 68.39, "beta": 75.41, "gamma": 79.01}, "sites": [["C", "2i", 0.0435, 0.3948, 0.2324], ["C", "2i", 0.0542, 0.2687, 0.4128], ["C", "2i", 0.09, 0.2895, 0.688], ["C", "2i", 0.0915, 0.4073, 0.5021], ["C", "2i", 0.1082, 0.8059, 0.2197], ["C", "2i", 0.1309, 0.4268, 0.7746], ["C", "2i", 0.244, 0.4868, 0.1406], ["C", "2i", 0.2825, 0.6271, 0.2262], ["C", "2i", 0.293, 0.5004, 0.4065], ["H", "2i", 0.0104, 0.2919, 0.1753], ["H", "2i", 0.0852, 0.8064, 0.5264], ["H", "2i", 0.0986, 0.8939, 0.0908], ["H", "2i", 0.1392, 0.9141, 0.2723], ["H", "2i", 0.1365, 0.3325, 0.9033], ["H", "2i", 0.1805, 0.1435, 0.4181], ["H", "2i", 0.2374, 0.5775, 0.0112], ["H", "2i", 0.2773, 0.49, 0.7181], ["H", "2i", 0.3337, 0.5991, 0.4629], ["H", "2i", 0.3696, 0.3613, 0.1409], ["H", "2i", 0.4143, 0.3703, 0.4117], ["H", "2i", 0.4253, 0.6966, 0.163], ["I", "2i", 0.3405, 0.0205, 0.7223]], "relaxed_in": "r²SCAN+rVV10", "starting_structure": "a measured one from the Crystallography Open Database"}, "ground_state": {"method": "r²SCAN+rVV10", "program": "dft", "energy_above_hull_meV_per_atom": 66, "magnetic_order": "none"}, "notes_on_the_results": {"on_the_method": {"known_error": "We have no test on crystals of molecules or on bands as narrow as its holes', whose masses depend strongly on the functional, and whose real carriers often hop as small polarons."}}, "run_times": {"this_property": ["r²SCAN+rVV10 single point with band energies, 5 runs (44 atoms, 36 k-points): from 11 s (bands at 74 k-points) to 44 s (bands at 320 k-points) on 16 vCPUs, summing to 1.9 min.", "BoltzTraP2, band interpolation and Boltzmann transport (44 atoms, 4 bands, 608 irreducible k-points): 5 s on 4 vCPUs (AMD EPYC).", "Together these used 30 vCPU-minutes."]}}